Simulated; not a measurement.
{"formula": "Sc2FeB6", "space_group": "Pbam", "property": "optical response and colour of a metal", "method": {"name": "r²SCAN", "program": "dft", "known_error": "In our tests on 21 metals, its reflectance near 633 nm missed the measured one by 4 percentage points in the median, but by 19 to 28 in copper, TiN and AuAl₂, and in an earlier test by 38 in VN."}, "notes": ["The spectrum is that of independent particles, without local fields or spin–orbit coupling. The free electrons' damping isn't calculated, but taken as 0.1 eV. The transitions between bands are smeared by 0.1 eV, and their lifetimes, which would smooth peaks and dips, are left out.", "A reflectance is a flat surface's at normal incidence, and the colour is that of its mirror reflection in daylight. They and ε are means over polarisations. The film is free-standing and has that mean ε, and the sunlight is AM1.5G. The sphere is far smaller than the wavelength, and a value for a range is a mean over photon energy.", "The lowest plasmon is taken as the first energy at which ε₁ rises through zero with an ε₂ under 2, or under 5 if that zero is sharp. The strongest peak of energy loss can lie far higher. Over 8 eV ε₁ often grazes zero, so the plasmon can be many eV wide, and another zero could have counted. Its energy hasn't been tested against measurement."], "structure": {"cell": {"a": 8.778, "b": 11.078, "c": 3.333}, "sites": [["Sc", "4g", 0.0567, 0.1289, 0], ["Sc", "4g", 0.1796, 0.415, 0], ["Fe", "4g", 0.1393, 0.6803, 0], ["B", "4h", 0.0178, 0.2881, 0.5], ["B", "4h", 0.0538, 0.5663, 0.5], ["B", "4h", 0.1037, 0.9717, 0.5], ["B", "4h", 0.1308, 0.816, 0.5], ["B", "4h", 0.2077, 0.2356, 0.5], ["B", "4h", 0.2492, 0.5805, 0.5]], "relaxed_in": "r²SCAN", "starting_structure": "a calculated one from the Open Quantum Materials Database"}, "values": {"unscreened_plasma_energy_of_free_electrons_eV": 1.92, "least_unscreened_plasma_energy_over_polarisations_eV": 1.64, "polarisation_of_plasmon_and_onset": "along b", "lowest_plasmon_eV": 21.74, "interband_onset_eV": null, "reflectance_percent": {"450 nm": 46, "550 nm": 48, "633 nm": 48, "650 nm": 48}, "permittivity_at_633_nm": {"ε1": 9.8, "ε2": 18}, "interband_ε2": {"0.5 eV": 24, "0.75 eV": 20, "1 eV": 20, "1.25 eV": 17, "1.5 eV": 22, "2 eV": 18, "3 eV": 16, "5 eV": 8.2}, "colour_CIELAB": {"L*": 75, "a*": -1, "b*": 1, "C*": 2}, "sunlight_absorbed_by_an_opaque_piece_percent": 51, "daylight_through_a_10_nm_film_percent": 24, "width_of_hyperbolic_range_eV": 0.0, "absorption_of_a_small_sphere_in_water_um2_per_um3": {"400 to 700 nm": 12, "700 to 1350 nm": 3.9}, "mean_interband_ε2_from_800_to_2500_nm": 20}, "ground_state": {"method": "r²SCAN", "program": "dft", "energy_above_hull_meV_per_atom": 0, "magnetic_order": "none"}, "notes_on_the_results": {"notes": ["The free electrons' plasma energy is 1.92 eV (2.0 along a, 2.1 along b and 1.6 along c). The plasmon is given for light polarised along b, where the crystal conducts best. That polarisation's ε₁ first rises through zero at 0.32 eV, but with an ε₂ of 32 that is too damped to count as a plasmon. The lowest zero that is sharp, or has little loss, is the plasmon at 21.74 eV.", "For light polarised along b, the ε₂ of the transitions between bands is already over 1 at 0.3 eV, the lowest energy that is looked at, so no onset is given. A clear window, in which it stays under 1 just above the plasmon, is looked for only where the plasmon lies under 5 eV.", "The absorption of a small sphere of it in water has no strong, clear peak between 0.5 and 5 eV, but rises to 53 μm² per μm³ by 5 eV. The sphere's plasmon needs ε₁ near −3.5 and a small ε₂.", "From 3.67 eV to 6.56 eV, ε₁ is negative for one polarisation and positive for another, and that is the widest of several such stretches. But to count as hyperbolic it has to be larger in size than ε₂ in both, and no such range is 0.05 eV wide. Within that stretch it comes nearest at 4.72 eV, where ε is 0.46 + 8.8i along a, 1.7 + 8.2i along b and −2.1 + 10i along c."]}, "run_times": {"this_property": ["r²SCAN single point with independent-particle optics (36 atoms, 180 k-points, 90-point k-mesh for the optics, 287 bands, k·p interpolation between the k-points): 71 s on 16 vCPUs (AMD EPYC)."]}}